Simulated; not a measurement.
{"formula": "Mn2Pd6B", "space_group": "Fm-3m", "property": "relaxed structure and formation energy", "method": {"name": "r²SCAN", "program": "dft", "known_error": "On magnetic metals in our tests, it missed measured formation enthalpies by 0.08 eV per atom and volumes by 2% on average. Its competing phases and elements may have used any of our builds. Put on one zero, their energies agreed within 0.13 meV per atom in nine of ten, but about one magnetic run in fifty ended in another state."}, "notes": ["A learned potential took the relaxation's first steps, and DFT finished it. No distortion of lower symmetry was looked for, except any that an order of spins or orbitals brings, so the crystal may be unstable against one.", "The hull is built from a list of measured and predicted phases of these elements, in the same method. Most of those were relaxed by a learned potential and then loosely by DFT, which in a few left the potential's cell as it was.", "In our tests the cohesive energies of 22 transition metals missed by 0.4 eV per atom on average, and a compound carries its elements' errors in proportion.", "The states at the Fermi level are averaged over about 0.1 eV.", "Our list of phases has no other structure of this formula, so none was compared.", "r²SCAN can give a metal moments that are too large, or that the real one lacks, and can choose the wrong order."], "structure": {"cell": {"a": 8.015}, "sites": [["Mn", "8c", 0.25, 0.25, 0.25], ["Pd", "24e", 0.2561, 0, 0], ["B", "4a", 0, 0, 0]], "relaxed_in": "r²SCAN", "before_relaxation": {"source": "a calculated one from the Alexandria database", "space_group": "Fm-3m", "cell": {"a": 8.065}, "sites": [["Mn", "8c", 0.25, 0.25, 0.25], ["Pd", "24e", 0.2562, 0, 0], ["B", "4a", 0, 0, 0]]}}, "values": {"formation_energy_eV_per_atom": -0.452, "energy_above_hull_meV_per_atom": 0, "cohesive_energy_eV_per_atom": 4.59, "band_gap_eV": 0.0, "states_at_fermi_level_per_eV_per_atom": 0.18, "unenhanced_sommerfeld_coefficient_mJ_per_K2_per_mol_of_atoms": 0.42, "density_g_per_cm3": 9.79, "volume_Å3_per_atom": 14.3, "magnetic_order": "ferromagnetic", "kind_of_order_is_decided_in_this_method": true, "net_moment_μB_per_formula_unit": 9.38, "dimensions_of_bonding": 3, "is_polar": false, "nearest_neighbours_Å": {"Pd–B": 2.05, "Mn–Pd": 2.83}, "neighbours": {"Mn": "12 Pd at 2.83 Å [cuboctahedron]", "Pd": "1 B at 2.05 Å, 8 Pd (4 at 2.76 and 4 at 2.90 Å) and 4 Mn at 2.83 Å", "B": "6 Pd at 2.05 Å [BPd₆ octahedron]"}, "lowest_mixture_of_other_formulas": [{"formula": "MnPd2", "space_group": "Pnma", "share_of_atoms": 0.667, "formation_energy_eV_per_atom": -0.454, "structure_is_from": "the Materials Project"}, {"formula": "Pd2B", "space_group": "Pnnm", "share_of_atoms": 0.333, "formation_energy_eV_per_atom": -0.277, "structure_is_from": "the Materials Project"}], "energy_above_that_mixture_meV_per_atom": -57}, "notes_on_the_results": {"notes": ["The formation energy is relative to antiferromagnetic δ-Mn (lower in r²SCAN than its usual form), fcc Pd (ferromagnetic in r²SCAN, unlike the real metal; the moments lower that metal by about 10 meV per Pd atom) and α-rhombohedral B.", "The relaxed crystal is itself among the listed phases, one from Alexandria.", "Its electrons could fill whole bands, but these overlap the next by at least 1.70 eV."]}, "run_times": {"relaxation_and_ground_state": ["The learned potential PET-OMat, first guess at the structure, which DFT may not use (9 atoms): 12 s on 4 vCPUs (AMD EPYC).", "r²SCAN single point, 6 runs (9 atoms, spin-polarised): from 8 s (4×4×4 k-mesh) to 18 s (9×9×9 k-mesh) on 4 vCPUs (AMD EPYC), summing to 69 s.", "r²SCAN single point, 6 runs (spin-polarised): from 10 s (18 atoms, 256 k-points, light settings) to 31 s (36 atoms, 128 k-points, light settings) on 16 vCPUs (AMD EPYC), summing to 97 s.", "r²SCAN relaxation, 2 runs (spin-polarised): 8 s (9 atoms, 7×7×7 k-mesh, 6 steps) and 33 s (18 atoms, 360 k-points, 4 steps) on 16 vCPUs (AMD EPYC).", "r²SCAN single point with band energies (9 atoms, 9×9×9 k-mesh, bands at 72 k-points, spin-polarised): 11 s on 16 vCPUs (AMD EPYC).", "Together these used 45 vCPU-minutes."]}}